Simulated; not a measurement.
{"formula": "Hf6MnIr5", "space_group": "Immm", "property": "orbital make-up of the electronic states", "method": {"name": "r²SCAN, with Löwdin's projections of the states", "program": "our DFT code", "known_error": "In our tests on 61 crystals, our DFT code and VASP agreed within 0.05 eV on a centre and 1 point on a share nine times in ten, but another choice of orbitals often changes a share by 10 to 60% of itself, and typically moves a centre by 0.1 eV, or by 0.3 for an early metal's d and 0.7 for a metal's p."}, "notes": ["Our DFT code projects the states on free atoms' orbitals, made orthogonal by Löwdin's method, and our own script averages over energy, so counts and shares are approximate.", "A shell's centre is the mean energy of the middle 80% of its filled states, over all its element's atoms, and its marks are the means around their 10% and 90% points. Its count includes its share of the bonds, so a formally empty shell has one too.", "Energies are from the Fermi level, and states are counted down to −12 eV, or −17 for Hf 5d. A shell may have gaps between its marks, so its centre is a mean and needn't be a level. Weight in a distant band can pull a mark far out, and the centre too.", "Densities of states are of both spins, and are converged to about 5%, except beside narrow peaks and in dips. Those at the Fermi level are averaged over about 0.1 eV, so beside a steep edge they take in its tail.", "The rest of the states lies in shells that aren't named, such as most elements' outer s, or in no orbital, as between the atoms. Most metals' empty p shells aren't projected on, so their neighbours' counts and shares take in part of that weight.", "These states are calculated without spin–orbit coupling, which would split Hf 5d and Ir 5d."], "values": {"filled_shells": {"Hf 5d": {"electrons_per_atom": 3.0, "centre_eV": -3.43, "lower_mark_eV": -5.6, "upper_mark_eV": -0.9}, "Mn 3d": {"electrons_per_atom": 6.0, "centre_eV": -1.51, "lower_mark_eV": -3.2, "upper_mark_eV": -1.0}, "Ir 5d": {"electrons_per_atom": 8.0, "centre_eV": -3.61, "lower_mark_eV": -5.2, "upper_mark_eV": -1.7}}, "states_at_the_fermi_level_per_eV_per_atom": 0.68, "mean_states_per_eV_per_atom_in_ranges_from_the_fermi_level": {"−1.5 to 0 eV": 0.64, "−0.3 to 0 eV": 0.81, "0 to 0.3 eV": 0.46, "0 to 1.5 eV": 0.89}, "shares_at_the_fermi_level_percent": {"Ir 5d": 42, "Hf 5d": 35, "Mn 3d": 6, "the rest": 17}, "states_at_the_fermi_level_per_eV_per_atom_of_its_element": {"Hf 5d": 0.48, "Mn 3d": 0.52, "Ir 5d": 0.68}}, "structure": {"cell": {"a": 4.596, "b": 6.392, "c": 14.056}, "sites": [["Hf", "4g", 0, 0.2502, 0], ["Hf", "8l", 0, 0.2477, 0.337], ["Mn", "2b", 0, 0.5, 0.5], ["Ir", "2c", 0.5, 0.5, 0], ["Ir", "4i", 0, 0, 0.1583], ["Ir", "4j", 0.5, 0, 0.318]], "relaxed_in": "r²SCAN", "starting_structure": "a calculated one from the Alexandria database"}, "ground_state": {"method": "r²SCAN", "program": "our DFT code", "energy_above_hull_meV_per_atom": 85, "magnetic_order": "none"}, "notes_on_the_results": {"notes": ["Within 1.5 eV of the Fermi level the density of states, per eV and atom and averaged over about 0.1 eV, is highest (1.37) at −1.30 eV. It stays above half of that from −1.63 to −1.07 eV, which reaches beyond those 1.5 eV. Within 1.5 eV of the Fermi level it is lowest (0.20) at −0.60 eV."]}, "run_times": {"this_property": ["Our DFT code, r²SCAN single point with density of states (12 atoms, 8×8×8 k-mesh, 15×15×15 k-mesh for the density of states): 2.8 min on 16 vCPUs (Intel Xeon)."]}}